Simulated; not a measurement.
{"formula": "CaMoON2", "space_group": "P1", "property": "orbital make-up of the electronic states", "method": {"name": "r²SCAN, with Löwdin's projections of the states", "program": "our DFT code", "known_error": "In our tests on 61 crystals, our DFT code and VASP agreed within 0.05 eV on a centre and 1 point on a share nine times in ten, but another choice of orbitals often changes a share by 10 to 60% of itself, and typically moves a centre by 0.1 eV, or by 0.3 for an early metal's d and 0.7 for a metal's p."}, "notes": ["Our DFT code projects the states on free atoms' orbitals, made orthogonal by Löwdin's method, and our own script averages over energy, so counts and shares are approximate.", "A shell's centre is the mean energy of the middle 80% of its filled states, over all its element's atoms, and its marks are the means around their 10% and 90% points. Its count includes its share of the bonds, so a formally empty shell has one too.", "What a shell has below the lowest energy that is counted, as in the 2s bands of N, O and F, is left out, so its count can be short.", "Energies are from the valence-band top, and states are counted down to −12 eV. A shell may have gaps between its marks, so its centre is a mean and needn't be a level. Weight in a distant band can pull a mark far out, and the centre too.", "The shares of the highest filled and the lowest empty state are means over any states that are degenerate with them. Those within 0.3 eV can differ, since a flatter band nearby can outweigh that state.", "The rest of the states lies in shells that aren't named, such as most elements' outer s, or in no orbital, as between the atoms. Most metals' empty p shells aren't projected on, so their neighbours' counts and shares take in part of that weight.", "The empty d shell of Ca is projected on for the shares, and not for the counts.", "The d shell of Ca is wide enough to take in part of the neighbours' states, so its weight in the filled states can be too high.", "The remaining notes are on the crystal's structure and ground state.", "The gap in r²SCAN is typically 20 to 30% too narrow, by our tests."], "values": {"filled_shells": {"Mo 4d": {"electrons_per_atom": 3.7, "centre_eV": -4.2, "lower_mark_eV": -5.6, "upper_mark_eV": -1.9}, "O 2p": {"electrons_per_atom": 5.1, "centre_eV": -3.12, "lower_mark_eV": -5.4, "upper_mark_eV": -1.3}, "N 2p": {"electrons_per_atom": 4.1, "centre_eV": -2.71, "lower_mark_eV": -5.1, "upper_mark_eV": -0.6}}, "shares_within_0.3_eV_of_the_valence_band_top_percent": {"N 2p": 80, "O 2p": 9, "Ca 3d": 4, "Mo 4d": 4, "the rest": 2}, "shares_within_0.3_eV_of_the_conduction_band_bottom_percent": {"Mo 4d": 57, "N 2p": 30, "O 2p": 7, "Ca 3d": 3, "the rest": 3}, "shares_of_the_highest_filled_state_percent": {"N 2p": 83, "O 2p": 9, "Ca 3d": 4, "Mo 4d": 2, "the rest": 2}, "shares_of_the_lowest_empty_state_percent": {"Mo 4d": 55, "N 2p": 35, "O 2p": 5, "Ca 3d": 2, "the rest": 3}}, "structure": {"cell": {"a": 5.52, "b": 5.571, "c": 9.635, "alpha": 75.06, "beta": 73.56, "gamma": 60.94}, "sites": [["Ca", "1a", 0, 0, 0], ["Ca", "1a", 0.2271, 0.3067, 0.2477], ["Ca", "1a", 0.4859, 0.5404, 0.4799], ["Ca", "1a", 0.7353, 0.7788, 0.7497], ["Mo", "1a", 0.1126, 0.1623, 0.6151], ["Mo", "1a", 0.4022, 0.3818, 0.857], ["Mo", "1a", 0.6352, 0.6327, 0.1074], ["Mo", "1a", 0.8485, 0.9261, 0.3713], ["O", "1a", 0.2643, 0.6912, 0.2834], ["O", "1a", 0.2798, 0.1451, 0.8042], ["O", "1a", 0.483, 0.0238, 0.0675], ["O", "1a", 0.7793, 0.6773, 0.2918], ["N", "1a", 0.0041, 0.5163, 0.5531], ["N", "1a", 0.0167, 0.0548, 0.4848], ["N", "1a", 0.2991, 0.6751, 0.7273], ["N", "1a", 0.4754, 0.5593, 0.9933], ["N", "1a", 0.5246, 0.0331, 0.5101], ["N", "1a", 0.7684, 0.2188, 0.2304], ["N", "1a", 0.7817, 0.1756, 0.7825], ["N", "1a", 0.9821, 0.5384, 1.0008]], "relaxed_in": "r²SCAN", "starting_structure": "a calculated one from the Open Quantum Materials Database"}, "ground_state": {"method": "r²SCAN", "program": "our DFT code", "energy_above_hull_meV_per_atom": 88, "magnetic_order": "none"}, "run_times": {"this_property": ["Our DFT code, r²SCAN single point with density of states, 2 runs (20 atoms, 90 k-points, 864-point k-mesh for the density of states): 1.8 to 2.0 min each on 16 vCPUs (AMD EPYC).", "Of these, the runs added for the analysis of the shells (methods run: r²SCAN) used 32 vCPU-minutes.", "Of these, the runs added for the analysis of the band edges (methods run: r²SCAN) used 29 vCPU-minutes.", "A calculation may also rest on runs that weren't added for it."]}}